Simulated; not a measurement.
{"formula": "BaFe12O19", "space_group": "P6_3/mmc", "property": "relaxed structure and ground state", "method": {"name": "B3LYP", "program": "dft", "in_general": "The crystal is relaxed with density functional theory in a plane-wave PAW code, using B3LYP, a hybrid functional that was fitted to molecules, with a fifth of exact exchange, with spin. DFT starts from a learned potential's guess (PET-MAD or PET-OMat) where that lies near the starting structure, and from the starting structure too where the guess goes far. A few collinear magnetic orders are tried wherever a moment survives, and the relaxation keeps the starting symmetry unless such an order lowers it. All this is at 0 K, for perfectly ordered crystals, without zero-point energy, spin–orbit coupling, a Hubbard U or long-range dispersion forces. Here r²SCAN relaxes each crystal first and searches its magnetic orders. B3LYP then relaxes it again on a coarser k-mesh, and its energy is corrected to the usual mesh by the change that r²SCAN shows between the two. In HSE06, where we tested it, that leaves an error of about 2 meV per atom in an insulator, and up to 20 in a metal. Where both functionals give a crystal no moments and a gap of over 0.15 eV, and r²SCAN shows that the coarser mesh displaces its structure, that is corrected in the same way."}, "values": {"volume_Å3_per_atom": 11.16, "density_g_per_cm3": 5.17, "formation_energy_eV_per_atom": -1.89, "band_gap_eV": 2.72, "least_direct_gap_eV": 3.17, "magnetic_order": "ferrimagnetic", "net_spin_moment_μB_per_formula_unit": 20.0, "largest_atomic_spin_moment_μB": 3.94}, "structure": {"cell": {"a": 5.933, "c": 23.423}, "sites": [["Ba", "2c", "1/3", "2/3", 0.25], ["Fe", "2a", 0, 0, 0], ["Fe", "2b", 0, 0, 0.25], ["Fe", "4f", "1/3", "2/3", 0.5266], ["Fe", "4f", "1/3", "2/3", 0.6899], ["Fe", "12k", 0.1689, 0.3378, 0.1081], ["O", "4e", 0, 0, 0.1496], ["O", "4f", "1/3", "2/3", 0.0549], ["O", "6h", 0.819, 0.638, 0.25], ["O", "12k", 0.1575, 0.315, 0.5516], ["O", "12k", 0.4979, -0.0042, 0.1491]], "relaxed_in": "B3LYP", "starting_structure": "a measured one from the Crystallography Open Database", "before_relaxation": {"space_group": "P6_3/mmc", "cell": {"a": 5.865, "c": 23.099}, "sites": [["Ba", "2c", "1/3", "2/3", 0.25], ["Fe", "2a", 0, 0, 0], ["Fe", "2b", 0, 0, 0.25], ["Fe", "4f", "1/3", "2/3", 0.528], ["Fe", "4f", "1/3", "2/3", 0.6897], ["Fe", "12k", 0.1666, 0.3332, 0.1083], ["O", "4e", 0, 0, 0.1519], ["O", "4f", "1/3", "2/3", 0.0555], ["O", "6h", 0.812, 0.624, 0.25], ["O", "12k", 0.159, 0.318, 0.5523], ["O", "12k", 0.5, 0, 0.1493]]}}, "measured": ["Measured at an unlisted temperature: a = 5.865 Å and c = 23.099 Å (Collomb et al., Journal of Magnetism and Magnetic Materials, 1986; COD 1008328). The relaxed volume is 3.8% larger. In the measured cell, the relaxed fractional coordinates put every atom within 0.08 Å of its measured place."], "notes_on_the_results": {"notes": ["Relaxed BaFe₁₂O₁₉: space group P6_3/mmc, 64 atoms in the primitive cell, 11.16 Å³ per atom, 5.17 g/cm³", "Neighbours: Ba has 12 O (6 at 2.91 and 6 at 2.97 Å) [BaO₁₂ anticuboctahedron]. Fe1, Fe4 and Fe5 have 6 O at 1.94 to 2.14 Å [FeO₆ octahedron, uneven bonds, angles 80 to 99°]. Fe2 has 5 O (3 at 1.86 and 2 at 2.35 Å) [distorted FeO₅ trigonal bipyramid]. Fe3 has 4 O (3 at 1.90 and 1 at 1.91 Å) [FeO₄ tetrahedron]. O1 has 4 Fe (3 at 1.99 and 1 at 2.35 Å). O2 and O4 have 4 Fe at 1.90 to 2.14 Å. O3 has 3 Fe (1 at 1.86 and 2 at 2.10 Å) and 2 Ba at 2.97 Å. O5 has 3 Fe (2 at 1.94 and 1 at 1.98 Å) and 1 Ba at 2.91 Å. The shortest Fe–Fe distance is 2.81 Å and Ba–Fe 3.43 Å.", "Formation energy: −1.890 eV per atom, from bcc Ba (space group Im-3m), ferromagnetic bcc Fe (space group Im-3m) and O₂ molecules.", "Magnetism: undecided, since a doubled cell would be over our limit of 80 atoms, and so no order that alternates from cell to cell was tried. The results here are for the lowest order that was found without doubling the cell, which is ferrimagnetic, with a net moment of 20.00 μB per formula unit (μ₀M = 0.653 T). That doubt is from r²SCAN's search. Spins are parallel out to 3.07 Å, and opposed in all of the Fe1–Fe3 pairs at 3.48 Å and in all of the Fe3–Fe5 pairs at 3.53 Å. The moments within atomic spheres, whose radii are about 0.4 of each atom's shortest bond and so grow with it, are Fe1 3.94, Fe2 3.68, Fe3 −3.72, Fe4 −3.88, Fe5 3.88, O1 0.42, O2 0.10, O3 0.04, O4 0.09, O5 0.20 μB. r²SCAN searched the magnetic orders from 87 collinear starts, and its best with opposed spins was then relaxed in B3LYP, as were parallel spins. In B3LYP it lies 250 meV per Fe below them. In r²SCAN itself, the best order with opposed spins lies 346 meV per Fe below parallel spins.", "r²SCAN had relaxed the crystal to 10.79 Å³ per atom.", "Band gap (B3LYP): 2.72 eV, from the top of the valence bands at Γ in the majority spin to the bottom of the conduction bands at Γ in the other. The least direct gap within one spin is 3.17 eV, at Γ. On this structure r²SCAN's gap is 1.01 eV, and its least direct gap within one spin is 1.48 eV."]}, "run_times": {"this_calculation": ["The learned potential PET-OMat, first guess at the structure, which DFT may not use (64 atoms): 13 s on 4 vCPUs (Intel Xeon).", "r²SCAN single point, 93 runs (64 atoms): from 17 s (50 k-points, light settings) to 3.2 min (50 k-points, spin-polarised, light settings) on 16 vCPUs, summing to 92 min.", "r²SCAN single point, 2 runs (64 atoms, 9 k-points, spin-polarised): 33 to 39 s each on 4 vCPUs (AMD EPYC).", "r²SCAN relaxation, 3 runs (64 atoms, 50 k-points, spin-polarised): from 47 s (5 steps) to 3.4 min (8 steps) on 16 vCPUs, summing to 5.3 min.", "B3LYP single point (64 atoms, 9 k-points, spin-polarised): 64 s on 32 vCPUs (AMD EPYC).", "PBEsol+U single point, 2 runs (64 atoms, 9 k-points, spin-polarised): 25 to 28 s each on 4 vCPUs (AMD EPYC).", "B3LYP single point, 2 runs (64 atoms, 9 k-points, spin-polarised): 4.1 to 4.4 min each on 32 vCPUs (AMD EPYC).", "B3LYP single point, with its SCF unconverged, 2 runs (64 atoms, 9 k-points, spin-polarised): 5.2 to 7.1 min each on 32 vCPUs.", "B3LYP relaxation (64 atoms, 9 k-points, spin-polarised, 6 steps): 3.9 min on 32 vCPUs (AMD EPYC).", "B3LYP relaxation (64 atoms, 9 k-points, spin-polarised, 6 steps): 23 min on 32 vCPUs (AMD EPYC).", "r²SCAN single point with band energies, 3 runs (64 atoms, 98 k-points, spin-polarised): from 41 s (bands at 3 k-points) to 1.7 min (bands at 27 k-points) on 16 vCPUs, summing to 3.6 min.", "B3LYP single point with band energies (64 atoms, 9 k-points, bands at 1 k-point, spin-polarised): 96 s on 32 vCPUs (Intel Xeon).", "Together these used 54 vCPU-hours."]}}